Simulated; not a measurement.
{"formula": "CuAl", "space_group": "I4_1/amd", "property": "plasma frequency and Fermi velocity", "method": {"name": "r²SCAN", "program": "The DFT code and BoltzTraP2 26.3.1", "known_error": "In our tests on 28 metals, its plasma frequencies missed the measured ones by 13% in the median and were mostly too high, most of all in the magnets Fe and FeSn, at 1.7 and 2.6 times the measured."}, "notes": ["BoltzTraP2 interpolated the bands from 330 irreducible k-points. The sums over the Fermi surface are at 300 K, without spin–orbit coupling. The plasma frequency is Drude's, unscreened. All electrons are taken to have one mean free path λ, which isn't calculated. Correlations that make electrons heavier are left out."], "caution": "The crystal's structure or ground state is in some doubt; see the notes after the results.", "values": {"plasma_frequency_eV": 7.94, "rms_fermi_velocity_1e5_m_per_s": 9.71, "resistivity_times_mean_free_path_1e-16_ohm_m2": 8.13, "lowest_plasma_frequency_eV": 7.44, "highest_plasma_frequency_eV": 8.17, "resistivity_times_mean_free_path_along_best_axis_1e-16_ohm_m2": 7.7, "resistivity_times_mean_free_path_along_worst_axis_1e-16_ohm_m2": 9.15}, "structure": {"origin_choice": 2, "cell": {"a": 3.688, "c": 7.749}, "sites": [["Cu", "4a", 0, 0.75, 0.125], ["Al", "4b", 0, 0.25, 0.375]], "relaxed_in": "r²SCAN", "starting_structure": "a calculated one from the Alexandria database"}, "ground_state": {"method": "r²SCAN", "program": "dft", "energy_above_hull_meV_per_atom": 103, "magnetic_order": "none"}, "notes_on_the_results": {"notes": ["The plasma frequency is 8.17 eV in the ab plane and 7.44 along c, with a root mean square of 7.94. On their own k-mesh, these sums have 0.34 states per eV and atom at the Fermi level.", "The resistivity times λ is 7.70 × 10⁻¹⁶ Ω m² in the ab plane and 9.15 along c, with a harmonic mean of 8.13.", "The remaining notes are on the crystal's structure and ground state.", "The crystal lies 103 meV per atom above another structure of this formula, a measured one (COD 9017528) in space group C2/m."]}, "run_times": {"this_property": ["r²SCAN single point with band energies, 3 runs (4 atoms, 864 k-points): from 8 s (bands at 153 k-points) to 11 s (bands at 320 k-points) on 4 vCPUs (AMD EPYC), summing to 29 s.", "BoltzTraP2, band interpolation and Boltzmann transport, 2 runs (4 atoms, 5 bands): 9 s (330 irreducible k-points) and 11 s (153 irreducible k-points) on 4 vCPUs (AMD EPYC).", "Together these used 3.3 vCPU-minutes."]}}